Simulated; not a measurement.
{"formula": "Ca3Fe2Si3O12", "space_group": "Ia-3d", "property": "relaxed structure and ground state", "method": {"name": "vdW-DF-cx", "program": "VASP 6.6.1", "in_general": "The crystal is relaxed with density functional theory in VASP, a plane-wave PAW code, using vdW-DF-cx, a nonlocal van der Waals functional, with spin. DFT starts from a learned potential's guess (PET-MAD or PET-OMat) where that lies near the starting structure, and from the starting structure too where the guess goes far. A few collinear magnetic orders are tried wherever a moment survives, and the relaxation keeps the starting symmetry unless such an order lowers it. All this is at 0 K, for perfectly ordered crystals, without zero-point energy, spin–orbit coupling or a Hubbard U. VASP gives the energies, forces and stresses, and our own optimiser moves the atoms and the cell, with the stress corrected for the finite cutoff.", "caveats": ["This functional's exchange is a GGA's, which makes a magnetic insulator's gap far too narrow, or closes it. In our test rev-vdW-DF2 gave NiCl₂ 1.0 eV, where HSE06 gave 4.2."]}, "notes": ["This functional's exchange is a GGA's, which makes a magnetic insulator's gap far too narrow, or closes it. In our test rev-vdW-DF2 gave NiCl₂ 1.0 eV, where HSE06 gave 4.2."], "structure": {"cell": {"a": 12.067}, "sites": [["Ca", "24c", 0.125, 0, 0.25], ["Fe", "16a", 0, 0, 0], ["Si", "24d", 0.375, 0, 0.25], ["O", "96h", 0.039, 0.0503, 0.6555]], "relaxed_in": "vdW-DF-cx", "starting_structure": "a measured one from the Crystallography Open Database", "before_relaxation": {"space_group": "Ia-3d", "cell": {"a": 12.064}, "sites": [["Ca", "24c", 0.125, 0, 0.25], ["Fe", "16a", 0, 0, 0], ["Si", "24d", 0.375, 0, 0.25], ["O", "96h", 0.0393, 0.0486, 0.6554]]}}, "values": {"volume_Å3_per_atom": 10.98, "density_g_per_cm3": 3.84, "formation_energy_eV_per_atom": -2.685, "band_gap_eV": 1.01, "least_direct_gap_eV": 1.01, "magnetic_order": "antiferromagnetic", "net_spin_moment_μB_per_formula_unit": 0.0, "largest_atomic_spin_moment_μB": 3.84}, "measured": ["Measured at an unlisted temperature: a = 12.064 Å (Pilati et al., Acta Crystallographica B, 1996; COD 2101484). The relaxed volume is 0.1% larger. In the measured cell, the relaxed fractional coordinates put every atom within 0.03 Å of its measured place."], "notes_on_the_results": {"notes": ["Relaxed Ca₃Fe₂Si₃O₁₂: space group Ia-3d, 80 atoms in the primitive cell, 10.98 Å³ per atom, 3.84 g/cm³", "Neighbours: Ca has 8 O (4 at 2.36 and 4 at 2.48 Å). Fe has 6 O at 2.03 Å [FeO₆ octahedron]. Si has 4 O at 1.66 Å [SiO₄ tetrahedron, angles 102 to 113°]. O has 1 Si at 1.66 Å, 1 Fe at 2.03 Å (Si–O–Fe 132°) and 2 Ca at 2.36 and 2.48 Å. The shortest Ca–Si distance is 3.02 Å, Ca–Fe 3.37 Å, Fe–Si 3.37 Å, Ca–Ca 3.69 Å and Si–Si 3.69 Å.", "Formation energy: −2.685 eV per atom, from fcc Ca (space group Fm-3m), ferromagnetic bcc Fe (space group Im-3m), Si (space group Fd-3m) and O₂ molecules.", "Magnetism: antiferromagnetic, with no net moment. Spins are opposed in half of the Fe–Fe pairs at 5.23 Å and in 2/3 at 6.03 Å. The moments within atomic spheres, whose radii are about 0.4 of each atom's shortest bond and so grow with it, are Fe ±3.84, O ±0.10 μB. A doubled cell would be over our limit of 80 atoms, so spins that are one cell apart were parallel in every start.", "This is the lowest state found from five collinear starts. On the structure relaxed from parallel spins, rougher runs with fewer k-points give the states these energies in meV per Fe, by the share of Fe–Fe pairs that are opposed: this order (half at 5.23 Å), −22; all at 5.23 Å, −21; parallel, 0; no moments, +1008. With the full k-points, and relaxed only where that promised a gain, this state lies 22 meV per Fe below parallel spins. This order promised next to none, so its structure is the one to which the parallel start relaxed. In the list, the state at +1008 is a metal.", "Band gap (vdW-DF-cx): 1.01 eV, direct, at Γ. The valence bands are as high at N, to within 0.01 eV."]}, "run_times": {"this_calculation": ["The learned potential PET-OMat, first guess at the structure, which DFT may not use (80 atoms): 8 s on 4 vCPUs (Intel Xeon).", "VASP, vdW-DF-cx single point, 12 runs (80 atoms): from 4.9 min (3×3×3 k-mesh, light settings) to 29 min (32 k-points, spin-polarised) on 32 vCPUs, summing to 3.1 h.", "The learned potential PET-OMat, finite-difference Hessian to precondition DFT's relaxation, 3 runs (80 atoms): 13 s each on 4 vCPUs (AMD EPYC), summing to 39 s.", "VASP, vdW-DF-cx relaxation, 3 runs (80 atoms, 3×3×3 k-mesh): from 22 min (3 steps) to 47 min (spin-polarised, 3 steps) on 32 vCPUs (AMD EPYC), summing to 1.7 h.", "VASP, vdW-DF-cx single point with band energies (80 atoms, 3×3×3 k-mesh, bands at 28 k-points, spin-polarised): 2.5 h on 32 vCPUs (AMD EPYC).", "Together these used 234 vCPU-hours."]}}